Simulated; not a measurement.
{"fragment": "RuCl2(CO)3", "formula": "RuC3O3Cl2", "covered_by": "Si*, 20 in the cell, or 12.6 a nm²", "face": "Ru(0001)", "about": "Part of a network of reactions for the thermal atomic layer deposition of Ru on itself. The slab was cut from the crystal at rev-vdW-DF2's lattice (a = 2.711, c = 4.276 Å), and is 6.4 Å thick, with its lowest 50% of atoms held. In rev-vdW-DF2's tests of this slab with Cl, CO and an adatom, a finer k-mesh than the energies' moved an energy of adsorption by up to 0.01 eV (0.5%), a wider cell (where the site was the same) by 0.01 eV (0.6%), and more held layers by 0.07 eV (3.3%), where the percentages are of those energies' mean size.", "method": "Plane-wave PAW DFT in our DFT code. rev-vdW-DF2 made the structures and vibrations, from starts that learned potentials proposed, and r²SCAN+rVV10, optB88-vdW and RPBE are single points on those structures. optB88-vdW is close kin to rev-vdW-DF2, so their agreement shows little. RPBE has no dispersion, so it binds large fragments too weakly, to the slab and to each other. A star marks what is adsorbed. Energies are electronic, with no zero-point energy unless they say so. PET-MAD ran with D3 dispersion. The slab is Ru100, with its lowest 50 atoms held, in a cell of 1.59 nm² by 27.5 Å, with a dipole correction. Its k-mesh is 2×2 shifted for structures and 3×3 shifted for energies, which are extrapolated from a Gaussian smearing of 0.2 eV. Each energy had a search for lower electronic states. rev-vdW-DF2's also tested for a magnet, and the other methods have spin only where it found one. In a bond or a structure the slab's atoms are marked (s) and the layer's (l), and z is from the slab's highest atom under the layer alone. Atoms count as bonded within 1.22 times the sum of their covalent radii plus 0.1 Å, and hollows of different stacking aren't told apart. Wavenumbers are with the slab held still, so by the reduced mass the stretch of a bond to one of its atoms is too low, by up to about half where that atom is much the lighter. The layer is held still too, so the stretch of a heavy atom's bond to one of its light atoms can be several times too low. The layer serves as the surface. Its atoms stay near their places in the lowest arrangement found in which all touch the slab, and none of the slab's moves by over about 1.8 Å. Each energy is taken against that layer alone. Whatever the equation names is added to the whole layer. Whether such a layer would form, or last at a process's temperature, isn't tested here.", "the_layer_alone_in_rev-vdW-DF2": {"copies_by_their_bonds": {"Si to 3 Ru": 17, "Si to 2 Ru": 3}, "contacts_of_bonding_length_between_copies": {"Si–Si": 27}}, "known_errors": ["Against 9 binding energies of H, O and small molecules on Ru, Rh and Ir, derived from measurements, the mean absolute error was 0.33 eV (29% of the mean size) in rev-vdW-DF2, 0.49 (43%) in r²SCAN+rVV10, 0.33 (29%) in optB88-vdW and 0.29 (25%) in RPBE. In rev-vdW-DF2, all of them were too strong. RPBE's error is mostly that of NH₃ and two alkanes, which it binds too weakly or not at all. In rev-vdW-DF2, 7 differences between them of over 0.2 eV (0.61 on average) were 25% off, and 100% had the right sign. So rev-vdW-DF2 missed our pass mark (0.2 eV and 25%, with differences under 50% off and 85% right in sign). Trends between faces are barely tested. No measured case had a halogen, a precursor or a large ligand, or was on Mo or a compound.", "In all 26 whole reactions that were checked against tabulated enthalpies (of metal halides, carbonyls and RuO₄), all four methods put the way from the gaseous precursor to the film too far uphill, by a mean 1.6 to 1.9 eV a molecule (47% to 57% of the mean size). Their spread doesn't show this error, and how it's shared among the steps is unknown.", "That check is of clean faces. Among spectators only two values were checked, water's binding among O on Ru and CO's barrier to burning among O on Rh (with 0.44 of a layer, against the measured 0.5), and the mean absolute error was 0.18 eV (20% of the mean size) in rev-vdW-DF2, 0.33 (37%) in r²SCAN+rVV10, 0.18 (21%) in optB88-vdW and 0.27 (30%) in RPBE. These are too few for a pass.", "A lower arrangement may exist. A fragment that is no step's reactant has seldom had such a start.", "Of 161 random states and tops on covered faces, a search twice as long from another seed found one lower by over 0.1 eV for 29 (18%), by 1.12 eV at most, and only a higher one for 25. It found one for 1 of the 2 that had none.", "In 14 random cases with no spin in the narrower cells, VASP's r²SCAN+rVV10 gave the saddles' heights over their two ends within 0.008 eV of this program's on average (1.0% of their mean size), and 0.04 eV at worst."], "search": "The learned potential PET-MAD relaxed 112 starts, and then 96 changes to the lowest. The starts brought the free molecule down onto the layer, and as that could bond its centre to the surface, 72 more were docked. Another learned potential relaxed the lowest again, with more starts. DFT relaxed 4 of the proposed structures.", "reaction": "RuCl2(CO)3(g) → RuCl2(CO)3*", "its_energy_eV": {"covered": {"rev-vdW-DF2": -3.16, "r²SCAN+rVV10": -3.71, "optB88-vdW": -3.13, "RPBE": -1.55, "range": "2.16 eV, 75% of their mean size (0.58 eV without RPBE)", "signs": "agree"}, "clean": {"rev-vdW-DF2": -4.84, "r²SCAN+rVV10": -5.38, "optB88-vdW": -4.75, "RPBE": -2.7}}, "rise_from_the_clean_face_eV": {"rev-vdW-DF2": 1.67, "r²SCAN+rVV10": 1.67, "optB88-vdW": 1.62, "RPBE": 1.15, "range": "0.52 eV, 34% of their mean size (0.05 eV without RPBE)", "signs": "agree"}, "in_rev-vdW-DF2": {"bonded": "Ru to 1 Si; C to 1 Si; Cl to 1 Si (×2)", "bonded_on_the_clean_face": "Ru to 3 Ru; C to 1 Ru (×2); Cl to 2 Ru (×2)", "bonds_to_the_slab_Å": {"Ru1–Si(l)": [2.54], "C4–Si(l)": [2.02], "Cl8–Si(l)": [2.15], "Cl9–Si(l)": [2.15]}, "own_bonds_Å": {"Ru1–C2": 1.93, "C2–O3": 1.15, "Ru1–C4": 1.98, "C4–O5": 1.19, "Ru1–C6": 1.85, "C6–O7": 1.16, "Ru1–Cl8": 2.73, "Ru1–Cl9": 2.74}, "bader_charge_e": -1.74, "bader_charges_e": {"Ru1": 0.64, "C2": 0.96, "O3": -1.09, "C4": 0.39, "O5": -1.08, "C6": 0.95, "O7": -1.1, "Cl8": -0.7, "Cl9": -0.7}, "work_function_eV": {"the_layer_alone": 4.98, "with_it": 5.03}, "structure_Å": "Ru1 0.00 0.00 3.72; C2 -0.38 -0.39 5.57; O3 -0.56 -0.52 6.70; C4 -1.75 0.83 3.36; O5 -2.57 1.43 4.00; C6 0.75 1.61 4.23; O7 1.15 2.61 4.64; Cl8 2.07 -1.76 3.47; Cl9 -1.46 -2.29 3.40; Si(l) 0.72 0.61 1.36; Si(l) -1.89 0.50 1.37; Si(l) 2.16 -1.69 1.32; Si(l) -1.77 -2.47 1.28"}, "notes": ["Some of the clean face's values are from a cell of another width."], "doubts": ["Some of these results are doubtful; see the notes after them."], "notes_on_the_results": {"doubts": ["RuCl2(CO)3* moves distant atoms of the slab or the layer by up to 0.64 Å, so its energy may include a change of the face itself.", "In rev-vdW-DF2 2 of 4 starts of RuCl2(CO)3* didn't stay as they were. The lowest of those left the surface or changed its bonds, 0.21 eV above the given state.", "On PET-MAD 12 of 112 starts of RuCl2(CO)3* broke up, so it may split as it lands. Its state is only the lowest that stayed whole.", "In rev-vdW-DF2 1 of 5 starts of RuCl2(CO)3* on the clean face didn't stay as they were. The lowest of those became RuCl(CO)3* + Cl*, 0.22 eV below the given state, which may be short-lived.", "On PET-MAD 61 of 112 starts of RuCl2(CO)3* on the clean face broke up, so it may split as it lands. Its state is only the lowest that stayed whole."]}, "run_times": ["a search for a fragment's layers with the learned potential PET-MAD (137 atoms): 3,958 s on 16 vCPUs (AMD EPYC).", "anneals by molecular dynamics, and relaxations with a learned potential, and not DFT (120 atoms): 50 s on one shared H100.", "relaxations with a learned potential, and not DFT, 2 runs (120 to 129 atoms): 1 to 41 s each on one shared H100.", "rev-vdW-DF2 relaxation of a slab in our DFT code, 9 runs (120 to 129 atoms): 138 to 926 s each on 16 vCPUs (AMD EPYC, Intel Xeon).", "rev-vdW-DF2 single point on a slab in our DFT code, with a search for lower electronic states, 2 runs (120 atoms): 99 to 1,094 s each on 16 vCPUs (AMD EPYC, Intel Xeon).", "a search for a fragment's poses with the learned potential PET-MAD (129 atoms): 2,081 s on 16 vCPUs (Intel Xeon).", "a run of our DFT code that needed more memory, 2 runs (120 to 129 atoms): 344 to 2,661 s each on 16 vCPUs (AMD EPYC, Intel Xeon).", "rev-vdW-DF2 single point on a slab in our DFT code, with a search for lower electronic states, 2 runs (120 to 129 atoms): 478 to 602 s each on 32 vCPUs (AMD EPYC).", "r²SCAN+rVV10 single point on a slab in our DFT code, with a search for lower electronic states, 2 runs (120 to 129 atoms): 462 to 539 s each on 16 vCPUs (AMD EPYC).", "optB88-vdW single point on a slab in our DFT code, with a search for lower electronic states, 2 runs (120 to 129 atoms): 244 to 679 s each on 16 vCPUs (Intel Xeon).", "RPBE single point on a slab in our DFT code, with a search for lower electronic states, 2 runs (120 to 129 atoms): 197 to 332 s each on 16 vCPUs (Intel Xeon).", "rev-vdW-DF2 force constants of an adsorbate by finite differences in our DFT code, 2 runs (129 atoms): 837 to 4,042 s each on 16 vCPUs (AMD EPYC, Intel Xeon)."]}